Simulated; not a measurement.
{"formula": "Mg5Ni6Al", "space_group": "Immm", "property": "orbital make-up of the electronic states", "method": {"name": "r²SCAN, with Löwdin's projections of the states", "program": "our DFT code", "known_error": "In our tests on 61 crystals, our DFT code and VASP agreed within 0.05 eV on a centre and 1 point on a share nine times in ten, but another choice of orbitals often changes a share by 10 to 60% of itself, and typically moves a centre by 0.1 eV, or by 0.3 for an early metal's d and 0.7 for a metal's p."}, "notes": ["Our DFT code projects the states on free atoms' orbitals, made orthogonal by Löwdin's method, and our own script averages over energy, so counts and shares are approximate.", "A shell's centre is the mean energy of the middle 80% of its filled states, over all its element's atoms, and its marks are the means around their 10% and 90% points. Its count includes its share of the bonds, so a formally empty shell has one too.", "Energies are from the Fermi level, and states are counted down to −12 eV, or −17 for Al 3p. A shell may have gaps between its marks, so its centre is a mean and needn't be a level. Weight in a distant band can pull a mark far out, and the centre too.", "Densities of states are of both spins, and are converged to about 5%, except beside narrow peaks and in dips. Those at the Fermi level are averaged over about 0.1 eV, so beside a steep edge they take in its tail.", "The rest of the states lies in shells that aren't named, such as most elements' outer s, or in no orbital, as between the atoms. Most metals' empty p shells aren't projected on, so their neighbours' counts and shares take in part of that weight."], "caution": "The crystal's structure or ground state is in some doubt; see the notes after the results.", "values": {"filled_shells": {"Ni 3d": {"electrons_per_atom": 9.1, "centre_eV": -1.89, "lower_mark_eV": -3.0, "upper_mark_eV": -1.1}, "Al 3p": {"electrons_per_atom": 3.0, "centre_eV": -3.59, "lower_mark_eV": -6.2, "upper_mark_eV": -0.8}}, "states_at_the_fermi_level_per_eV_per_atom": 0.34, "mean_states_per_eV_per_atom_in_ranges_from_the_fermi_level": {"−1.5 to 0 eV": 1.03, "−0.3 to 0 eV": 0.32, "0 to 0.3 eV": 0.52, "0 to 1.5 eV": 0.37}, "shares_at_the_fermi_level_percent": {"Ni 3d": 52, "Al 3p": 9, "the rest": 39}, "states_at_the_fermi_level_per_eV_per_atom_of_its_element": {"Ni 3d": 0.36, "Al 3p": 0.37}}, "structure": {"cell": {"a": 4.225, "b": 5.991, "c": 12.666}, "sites": [["Mg", "2a", 0, 0, 0], ["Mg", "4i", 0, 0, 0.3278], ["Mg", "4j", 0.5, 0, 0.1647], ["Ni", "4h", 0, 0.2298, 0.5], ["Ni", "8l", 0, 0.2609, 0.1602], ["Al", "2d", 0.5, 0, 0.5]], "relaxed_in": "r²SCAN", "starting_structure": "a calculated one from the Alexandria database"}, "ground_state": {"method": "r²SCAN", "program": "our DFT code", "energy_above_hull_meV_per_atom": 48, "magnetic_order": "ferromagnetic"}, "notes_on_the_results": {"notes": ["Within 1.5 eV of the Fermi level the density of states, per eV and atom and averaged over about 0.1 eV, is highest (3.53) at the lower end of that range. Within 1.5 eV of the Fermi level it is lowest (0.25) at the upper end of that range.", "The remaining notes are on the crystal's structure and ground state.", "DFT often gives a metal weak moments that the real one lacks, so this one's may not be real."]}, "run_times": {"this_property": ["Our DFT code, r²SCAN single point with density of states (12 atoms, 9×9×9 k-mesh, 16×16×16 k-mesh for the density of states, spin-polarised): 2.2 min on 16 vCPUs (AMD EPYC)."]}}